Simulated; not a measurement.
{"formula": "TaRu3", "space_group": "P-6m2", "property": "vacancy", "of": {"defect": "Ru vacancy", "site": ["Ru", "1b", 0, 0, 0.5], "charge": 0}, "method": {"name": "r²SCAN supercell, relaxed in a fixed cell", "program": "dft", "known_error": "In 25 pure metals the vacancy's energy was 0.3 eV from the measured one on average and up to 1.1 eV off; no alloy or metallic compound was checked, and of magnetic compounds only two oxides, whose O vacancies were 0.3 and 0.9 eV too high."}, "notes": ["It is in a supercell of 48 atoms that repeats every 9.5 Å.", "An element's sites are numbered in the order in which the structure lists them.", "The values leave out spin–orbit coupling."], "caution": "Some of these results are doubtful; see the notes after them.", "structure": {"cell": {"a": 2.754, "c": 8.909}, "sites": [["Ta", "1a", 0, 0, 0], ["Ru", "1b", 0, 0, 0.5], ["Ru", "2h", "1/3", "2/3", 0.2661]], "relaxed_in": "r²SCAN", "starting_structure": "an ordered model of a disordered alloy, made by putting other elements into a structure from the Materials Project or the Crystallography Open Database and relaxing it with the learned potential PET-OMat"}, "values": {"formation_energy_with_its_atom_put_in_its_element_eV": 2.77, "the_same_with_no_atom_moved_eV": 3.06, "element_as": "hcp Ru (space group P6_3/mmc)", "change_of_net_moment_muB": 0.0}, "ground_state": {"method": "r²SCAN", "program": "dft", "energy_above_hull_meV_per_atom": 311, "magnetic_order": "none"}, "notes_on_the_results": {"notes": ["Of the sites that DFT relaxed, the cheapest is Ru1.", "Relaxing moves the nearest atoms: 12 Ru by 0.04 Å inwards on average.", "A learned potential (PET-OMat) gave DFT its first guesses, and found no other low minimum by pushing the atoms around this vacancy. Also relaxed: Ru2, 0.05 eV higher (its largest move is Ta's 0.08 Å).", "The crystal lies above a mixture that has elemental Ru, so Ru's chemical potential in it may be above the element's, which would raise the energy by as much.", "The remaining notes are on the crystal's structure and ground state.", "Another structure of this formula, one from the Materials Project in space group Pm-3m, lies 246 meV per atom below the crystal."]}, "run_times": {"this_property": ["The learned potential PET-OMat, relaxations of a supercell with a vacancy (47 atoms, 2 defect positions): 23 s on 16 vCPUs (Intel Xeon).", "r²SCAN relaxation in a fixed cell, 3 runs (25 k-points): from 27 s (48 atoms, 4 steps) to 41 s (47 atoms, 6 steps) on 16 vCPUs (AMD EPYC), summing to 96 s.", "r²SCAN single point, 6 runs (47 atoms): from 44 s (25 k-points, spin-polarised) to 2.3 min (6×6×6 k-mesh) on 16 vCPUs (AMD EPYC), summing to 7.1 min.", "r²SCAN single point, 4 runs: from 4 s (4 atoms, 300 k-points) to 65 s (47 atoms, 25 k-points) on 4 vCPUs (AMD EPYC), summing to 2.3 min.", "Together these used 2.6 vCPU-hours.", "Its runs, timed or not, include those on the perfect crystal, but not any shared ones behind its element's energy."]}}